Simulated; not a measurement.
{"formula": "Rb2Mg(CO3)2", "space_group": "R-3m", "property": "elastic stiffness", "method": {"name": "r²SCAN, from the stresses under strains of about 1% with the atoms relaxed, at 0 K", "program": "dft", "known_error": "In our tests of r²SCAN on semiconductors and insulators without moments, the bulk modulus was typically 6% from the measured one (167 crystals), and the shear modulus 4%, mostly too high (57)."}, "notes": ["The constants are the independent ones, in Voigt's notation, with x along a and y in the plane of a and b.", "The first three moduli are a polycrystal's, as Hill's means of Reuss's and Voigt's bounds, and they give the sound speeds and the Debye temperature. The hydrostatic bulk modulus is a single crystal's, in the limit of zero pressure. The minimum conductivity is Cahill's estimate of what vibrations alone would carry in the same solid fully disordered, at high temperature, and isn't the crystal's.", "An elastically stable crystal can still have unstable vibrations.", "The remaining notes are on the crystal's structure and ground state.", "The gap in r²SCAN is typically 20 to 30% too narrow, by our tests."], "caution": "Some of these results are doubtful; see the notes after them.", "values": {"bulk_modulus_GPa": 55.4, "shear_modulus_GPa": 25.1, "young_modulus_GPa": 65.4, "poisson_ratio": 0.3, "elastically_stable": true, "elastic_constants_GPa": {"C11": 152, "C12": 53.7, "C13": 30.8, "C33": 49.8, "C44": 12.0, "C14": 1.3}, "density_g_per_cm3": 3.63, "hydrostatic_bulk_modulus_GPa": 45.8, "bulk_modulus_bounds_GPa": [45.8, 64.9], "shear_modulus_bounds_GPa": [19.7, 30.5], "universal_anisotropy_index": 3.2, "bulk_over_shear_modulus": 2.21, "young_moduli_along_x_y_z_GPa": [124, 124, 40.6], "linear_compressibilities_along_x_y_z_per_TPa": [2.28, 2.28, 17.3], "longitudinal_sound_speed_km_per_s": 4.95, "transverse_sound_speed_km_per_s": 2.63, "mean_sound_speed_km_per_s": 2.94, "debye_temperature_K": 371, "minimum_lattice_thermal_conductivity_W_per_m_K": 1.0}, "structure": {"cell": {"a": 5.227, "c": 18.294}, "sites": [["Rb", "6c", 0, 0, 0.2095], ["Mg", "3a", 0, 0, 0], ["C", "6c", 0, 0, 0.3982], ["O", "18h", 0.1425, 0.8575, 0.6003]], "relaxed_in": "r²SCAN", "starting_structure": "a calculated one, made by putting other elements into a structure from the Materials Project or the Crystallography Open Database and relaxing it with the learned potential PET-OMat"}, "ground_state": {"method": "r²SCAN", "program": "dft", "energy_above_hull_meV_per_atom": 11, "magnetic_order": "none"}, "notes_on_the_results": {"notes": ["The crystal is so anisotropic that its polycrystal's moduli are only a rough guide."]}, "run_times": {"this_property": ["r²SCAN relaxation in a fixed cell for the elastic constants, 4 runs (11 atoms, 196 k-points, 6 steps): 7 to 9 s each on 16 vCPUs (AMD EPYC), summing to 31 s.", "r²SCAN relaxation in a fixed cell for the elastic constants (11 atoms, 196 k-points, 1 step): 4 s on 4 vCPUs (AMD EPYC).", "Together these used 8.5 vCPU-minutes."]}}